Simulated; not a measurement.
{"formula": "Cs2Hg2CrBr4", "space_group": "I4/mmm", "property": "electric field gradients and quadrupole couplings", "method": {"name": "r²SCAN+rVV10", "program": "dft", "known_error": "These runs use the DFT code's usual PAW data, as the ground state did."}, "notes": ["The gradients are for atoms at rest. Vzz is the tensor's principal value of largest size. A coupling is the size of eQVzz/h, for the isotope's tabulated quadrupole moment Q (Stone, IAEA, INDC(NDS)-0833, 2021).", "Spin–orbit coupling is left out, which can move the gradients at and beside Hg. In our tests it moved some heavy elements' by next to nothing, and Bi's in Bi₂Se₃ by over half.", "We haven't compared a gradient at Hg with measurement, so the known error doesn't cover it.", "The remaining notes are on the crystal's structure and ground state.", "Without a U, the gap in r²SCAN+rVV10 of a compound with moments on an open d shell can be several times too narrow.", "r²SCAN+rVV10 can choose the wrong magnetic order, or give one to a crystal that really has none."], "structure": {"cell": {"a": 8.074, "c": 9.134}, "sites": [["Cs", "4d", 0, 0.5, 0.25], ["Hg", "4e", 0, 0, 0.3245], ["Cr", "2a", 0, 0, 0], ["Br", "8h", 0.2218, 0.2218, 0]], "relaxed_in": "r²SCAN+rVV10", "starting_structure": "a calculated one from the Alexandria database"}, "values": {"sites": {"Cs": {"Vzz_1e21_V_per_m2": -0.36, "asymmetry": 0.09, "isotope": "133Cs", "quadrupole_coupling_size_MHz": 0.03, "highest_NQR_line_MHz": 0.006}, "Hg": {"Vzz_1e21_V_per_m2": -12.6, "asymmetry": 0.0, "Vzz_axis": "along c (along its bonds to Cr and Hg)", "isotope": "201Hg", "quadrupole_coupling_size_MHz": 118, "highest_NQR_line_MHz": 59.0}, "Cr": {"Vzz_1e21_V_per_m2": -2.82, "asymmetry": 0.0, "isotope": "53Cr", "quadrupole_coupling_size_MHz": 10.2, "highest_NQR_line_MHz": 5.11}, "Br": {"Vzz_1e21_V_per_m2": 18.0, "asymmetry": 0.3, "isotope": "79Br", "quadrupole_coupling_size_MHz": 135, "highest_NQR_line_MHz": 68.3}}}, "ground_state": {"method": "r²SCAN+rVV10", "program": "dft", "energy_above_hull_meV_per_atom": 30, "magnetic_order": "antiferromagnetic"}, "notes_on_the_results": {"notes": ["The gradients are those of the magnetic state, whose order, uneven filling of the orbitals or slight distortion can give a site a gradient or an asymmetry that the structure's symmetry forbids. Where it makes a site's atoms differ, the largest is given. Vzz runs from −12.6 to −10.2 at Hg. An NQR line leaves out the hyperfine field of that order, which would split it."]}, "run_times": {"this_property": ["r²SCAN+rVV10 single point with electric field gradients (36 atoms, 64 k-points, spin-polarised): 1.9 min on 16 vCPUs (Intel Xeon)."]}}